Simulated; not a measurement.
{"formula": "MgCdGe2As4", "space_group": "I-4", "property": "Seebeck coefficient against doping and temperature", "of": {"carriers": "holes"}, "method": {"name": "Boltzmann equation at a constant relaxation time, on HSE06's bands with spin–orbit coupling, as our own script fitted them to its levels and r²SCAN's", "program": "The DFT code and BoltzTraP2 26.3.1", "known_error": "In our tests on 16 doped crystals with gaps under 1 eV in r²SCAN, it missed 66 measured coefficients by 20 μV/K in the median, and nine in ten by under 70."}, "notes": ["BoltzTraP2 interpolated the bands from 215 k-points that symmetry leaves distinct, and misses further points near the edges by about 1 meV.", "Each mass is that of one parabolic band with as many holes and the same conductivity or Seebeck coefficient.", "The values without an axis are for grains of all orientations side by side.", "While one sign of carrier conducts, the coefficient depends on how the relaxation time changes with energy, and not on its length. The second set of values has scattering in proportion to the density of states, which in doped crystals missed measurements by more, nearly always falling short, and sometimes had the wrong sign.", "Doping only moves the Fermi level in the static crystal's bands, which is crude at 10²¹ per cm³. Phonon drag and polarons are left out, and whether the crystal can be so doped or so heated isn't calculated."], "caution": "Some of these results are doubtful; see the notes after them.", "values": {"net_doping_per_cm3": [1e+18, 1e+19, 1e+20, 1e+21], "seebeck_coefficient_microvolt_per_K": {"300 K": [373, 207, 107, 41], "600 K": [541, 350, 190, 79], "900 K": [630, 435, 254, 112]}, "seebeck_coefficient_with_scattering_by_density_of_states_microvolt_per_K": {"300 K": [258, 92, 34, 8], "600 K": [398, 210, 79, 17], "900 K": [463, 295, 130, 31]}, "seebeck_coefficient_by_axis_microvolt_per_K": {"a": {"300 K": [406, 233, 110, 40], "600 K": [556, 363, 193, 78], "900 K": [635, 440, 254, 112]}, "c": {"300 K": [340, 175, 100, 42], "600 K": [516, 329, 186, 81], "900 K": [621, 427, 252, 114]}}, "conductivity_over_relaxation_time_1e18_per_ohm_m_s": {"300 K": [0.081, 0.72, 5.7, 43], "600 K": [0.06, 0.59, 5.3, 41], "900 K": [0.051, 0.51, 4.8, 38]}, "conductivity_over_relaxation_time_by_axis_1e18_per_ohm_m_s": {"a": {"300 K": [0.061, 0.59, 5.6, 42], "600 K": [0.055, 0.55, 5.2, 40], "900 K": [0.049, 0.49, 4.7, 37]}, "c": {"300 K": [0.12, 0.97, 5.7, 46], "600 K": [0.071, 0.68, 5.5, 44], "900 K": [0.056, 0.55, 5.0, 40]}}, "undoped_seebeck_coefficient_microvolt_per_K": {"600 K": -620, "900 K": -410}, "undoped_seebeck_coefficient_with_scattering_by_density_of_states_microvolt_per_K": {"600 K": -920, "900 K": -612}, "undoped_seebeck_coefficient_by_axis_microvolt_per_K": {"a": {"600 K": -652, "900 K": -427}, "c": {"600 K": -557, "900 K": -374}}, "undoped_conductivity_over_relaxation_time_1e18_per_ohm_m_s": {"600 K": 5.6e-05, "900 K": 0.004}, "undoped_conductivity_over_relaxation_time_by_axis_1e18_per_ohm_m_s": {"a": {"600 K": 5.6e-05, "900 K": 0.0041}, "c": {"600 K": 5.7e-05, "900 K": 0.004}}, "undoped_carriers_of_each_sign_per_cm3": {"600 K": 160000000000000.0, "900 K": 1.4e+16}, "fermi_level_below_the_valence_band_top_eV": {"300 K": [-0.04, 0.03, 0.14, 0.36], "600 K": [-0.17, -0.04, 0.1, 0.35], "900 K": [-0.33, -0.15, 0.05, 0.32]}, "conductivity_mass_in_electron_masses": {"300 K": [0.35, 0.39, 0.5, 0.65], "600 K": [0.47, 0.48, 0.53, 0.68], "900 K": [0.55, 0.56, 0.59, 0.74]}, "seebeck_mass_in_electron_masses": {"300 K": [0.39, 0.47, 0.84, 1.4], "600 K": [0.72, 0.76, 0.95, 1.4], "900 K": [0.97, 0.98, 1.1, 1.4]}, "highest_power_factor_over_relaxation_time_1e10_W_per_m_K2_s": {"300 K": 7.6, "600 K": 26, "900 K": 48}, "doping_at_that_power_factor_per_cm3": {"300 K": 3e+20, "600 K": 7e+20, "900 K": 8e+20}, "seebeck_coefficient_at_that_power_factor_microvolt_per_K": {"300 K": 66, "600 K": 95, "900 K": 126}, "with_a_coefficient_of_at_least_100_microvolt_per_K": {"highest_power_factor_over_relaxation_time_1e10_W_per_m_K2_s": {"300 K": 6.8, "600 K": 26}, "doping_at_that_power_factor_per_cm3": {"300 K": 1e+20, "600 K": 6e+20}, "seebeck_coefficient_at_that_power_factor_microvolt_per_K": {"300 K": 100, "600 K": 100}}, "gap_of_these_bands_eV": 1.1}, "structure": {"cell": {"a": 5.949, "c": 11.142}, "sites": [["Mg", "2a", 0, 0, 0], ["Cd", "2c", 0, 0.5, 0.25], ["Ge", "2b", 0, 0, 0.5], ["Ge", "2d", 0, 0.5, 0.75], ["As", "8g", 0.2232, 0.2532, 0.6232]], "relaxed_in": "r²SCAN+rVV10", "starting_structure": "a calculated one from the Open Quantum Materials Database"}, "ground_state": {"method": "r²SCAN+rVV10", "program": "dft", "energy_above_hull_meV_per_atom": 6, "magnetic_order": "none"}, "notes_on_the_results": {"notes": ["The bands are r²SCAN's, corrected by a fit to HSE06's own levels at 39 k-points. Near the edges the fit misses a point that is left out of it by about 2 meV, on average.", "The bands have a gap of 1.10 eV, against a gap of 0.74 eV in r²SCAN with spin–orbit coupling.", "Within 0.3 eV of their top, the valence bands have maxima at Γ (one valley) and at Γ (one valley, 0.14 eV lower).", "The undoped values hang on the gap, and the coefficient above all on the assumption that electrons and holes have the same relaxation time. At 600 and 900 K they hold only for a perfect crystal, since a real one's defects can outnumber so few carriers. At 600 K the coefficient can be tens of μV/K off, since the sums count no state over 18 kT from the Fermi level. At 300 K the gap is too wide for the sums to give them.", "The highest power factor is sought among the dopings of 10¹⁷ to 10²¹ per cm³ that give the coefficient the carriers' own sign, and leave the Fermi level within 0.5 eV of the gap. At 300 and 600 K its coefficient is under 100 μV/K in size, so the carriers' own conduction of heat would leave a poor thermoelectric.", "The remaining notes are on the crystal's structure and ground state.", "At its size, the gap in r²SCAN+rVV10 is typically 20 to 40% too narrow, by our tests, and can be under half the real one."]}, "run_times": {"this_property": ["r²SCAN single point, 2 runs (8 atoms): 10 s (4×4×4 k-mesh) and 13 s (200 k-points) on 4 vCPUs.", "r²SCAN single point with band energies, 2 runs (8 atoms, 128 k-points): 9 s (bands at 3 k-points) and 23 s (bands at 97 k-points) on 4 vCPUs.", "r²SCAN+SOC single point with band energies, 6 runs (8 atoms, 5×5×5 k-mesh): from 14 s (bands at 3 k-points) to 48 s (bands at 88 k-points) on 16 vCPUs (AMD EPYC), summing to 2.6 min.", "Gaussian-process model of a hybrid's correction to the bands, 3 runs: 1 to 2 s each on 4 vCPUs (Intel Xeon), summing to 5 s.", "HSE06+SOC single point with band energies, 2 runs (8 atoms, 16 k-points, light settings): 3.5 min (bands at 15 k-points) and 3.7 min (bands at 19 k-points) on 16 vCPUs (AMD EPYC).", "BoltzTraP2, band interpolation and Boltzmann transport (8 atoms, 14 bands, 215 irreducible k-points): 12 s on 4 vCPUs (Intel Xeon).", "BoltzTraP2, band interpolation and search for valleys (8 atoms, 14 bands, 215 irreducible k-points): 9 s on 4 vCPUs (Intel Xeon).", "Together these used 2.7 vCPU-hours."]}}